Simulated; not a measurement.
{"formula": "La2Y3Pd2", "space_group": "C2/m", "property": "orbital make-up of the electronic states", "method": {"name": "r²SCAN, with Löwdin's projections of the states", "program": "our DFT code", "known_error": "In our tests on 61 crystals, our DFT code and VASP agreed within 0.05 eV on a centre and 1 point on a share nine times in ten, but another choice of orbitals often changes a share by 10 to 60% of itself, and typically moves a centre by 0.1 eV, or by 0.3 for an early metal's d and 0.7 for a metal's p."}, "notes": ["Our DFT code projects the states on free atoms' orbitals, made orthogonal by Löwdin's method, and our own script averages over energy, so counts and shares are approximate.", "A shell's centre is the mean energy of the middle 80% of its filled states, over all its element's atoms, and its marks are the means around their 10% and 90% points. Its count includes its share of the bonds, so a formally empty shell has one too.", "Energies are from the Fermi level, and states are counted down to −12 eV, or −17 for La 5d and Y 4d. A shell may have gaps between its marks, so its centre is a mean and needn't be a level. Weight in a distant band can pull a mark far out, and the centre too.", "Densities of states are of both spins, and are converged to about 5%, except beside narrow peaks and in dips. Those at the Fermi level are averaged over about 0.1 eV, so beside a steep edge they take in its tail.", "The rest of the states lies in shells that aren't named, such as most elements' outer s, or in no orbital, as between the atoms. Most metals' empty p shells aren't projected on, so their neighbours' counts and shares take in part of that weight.", "The d shells of La and Y are wide enough to take in part of the neighbours' states, so their weight in the filled states and at the Fermi level can be too high.", "The f shell of La is empty in the free atom, so its count is mixed in from other states, and its weight in the filled states and at the Fermi level depends much on the projection.", "The remaining notes are on the crystal's structure and ground state.", "r²SCAN can give a metal moments that are too large, or that the real one lacks, and can choose the wrong order."], "values": {"filled_shells": {"La 5d": {"electrons_per_atom": 2.3, "centre_eV": -1.19, "lower_mark_eV": -3.4, "upper_mark_eV": -0.2}, "La 4f": {"electrons_per_atom": 0.1, "centre_eV": -1.07, "lower_mark_eV": -3.5, "upper_mark_eV": -0.1}, "Y 4d": {"electrons_per_atom": 1.9, "centre_eV": -1.54, "lower_mark_eV": -3.7, "upper_mark_eV": -0.2}, "Pd 4d": {"electrons_per_atom": 9.2, "centre_eV": -3.53, "lower_mark_eV": -3.9, "upper_mark_eV": -3.1}}, "states_at_the_fermi_level_per_eV_per_atom": 0.89, "mean_states_per_eV_per_atom_in_ranges_from_the_fermi_level": {"−1.5 to 0 eV": 0.82, "−0.3 to 0 eV": 1.0, "0 to 0.3 eV": 1.02, "0 to 1.5 eV": 1.18}, "shares_at_the_fermi_level_percent": {"Y 4d": 40, "La 5d": 38, "La 4f": 3, "Pd 4d": 3, "the rest": 16}, "states_at_the_fermi_level_per_eV_per_atom_of_its_element": {"La 5d": 1.18, "La 4f": 0.1, "Y 4d": 0.82, "Pd 4d": 0.1}}, "structure": {"cell": {"a": 12.805, "b": 3.789, "c": 9.329, "beta": 117.73}, "sites": [["La", "4i", 0.3384, 0, 0.1875], ["Y", "2a", 0, 0, 0], ["Y", "4i", 0.1161, 0, 0.4376], ["Pd", "4i", 0.3358, 0, 0.76]], "relaxed_in": "r²SCAN", "starting_structure": "a calculated one from the Alexandria database"}, "ground_state": {"method": "r²SCAN", "program": "our DFT code", "energy_above_hull_meV_per_atom": 17, "magnetic_order": "ferromagnetic"}, "notes_on_the_results": {"notes": ["Within 1.5 eV of the Fermi level the density of states, per eV and atom and averaged over about 0.1 eV, is highest (1.69) at the upper end of that range. Within 1.5 eV of the Fermi level it is lowest (0.63) at −1.25 eV."]}, "run_times": {"this_property": ["Our DFT code, r²SCAN single point with density of states (7 atoms, 10×10×10 k-mesh, 19×19×19 k-mesh for the density of states, spin-polarised): 4.8 min on 16 vCPUs (AMD EPYC)."]}}